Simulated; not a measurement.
{"formula": "BaAg3In3", "space_group": "Pmmn", "property": "electric field gradients and quadrupole couplings", "method": {"name": "r²SCAN", "program": "dft", "known_error": "In our tests on 74 crystals, 83 quadrupole couplings of various elements lay typically 10% from the measured ones, and within 25% four times in five, though small ones can be far off."}, "notes": ["The gradients are for atoms at rest. Vzz is the tensor's principal value of largest size. A coupling is the size of eQVzz/h, for the isotope's tabulated quadrupole moment Q (Stone, IAEA, INDC(NDS)-0833, 2021). A site's number counts its element's sites in the structure's order.", "Spin–orbit coupling is left out, which can move the gradients at and beside In. In our tests it moved some heavy elements' by next to nothing, and Bi's in Bi₂Se₃ by over half."], "caution": "Some of these results are doubtful; see the notes after them.", "structure": {"origin_choice": 2, "cell": {"a": 4.748, "b": 7.828, "c": 9.287}, "sites": [["Ba", "2a", 0.25, 0.25, 0.2412], ["Ag", "2b", 0.25, 0.75, 0.4426], ["Ag", "4e", 0.25, 0.0333, 0.9177], ["In", "2b", 0.25, 0.75, 0.1272], ["In", "4e", 0.25, 0.0558, 0.6148]], "relaxed_in": "r²SCAN", "starting_structure": "a calculated one, made by putting other elements into a structure from the Materials Project or the Crystallography Open Database and relaxing it with the learned potential PET-OMat"}, "values": {"sites": {"Ba": {"Vzz_1e21_V_per_m2": -0.77, "asymmetry": 0.51, "isotope": "137Ba", "quadrupole_coupling_size_MHz": 4.41, "highest_NQR_line_MHz": 2.3}, "Ag1": {"Vzz_1e21_V_per_m2": -2.98, "asymmetry": 0.93}, "Ag2": {"Vzz_1e21_V_per_m2": 8.36, "asymmetry": 0.14}, "In1": {"Vzz_1e21_V_per_m2": -4.35, "asymmetry": 0.09, "Vzz_axis": "along b", "isotope": "115In", "quadrupole_coupling_size_MHz": 81.2, "highest_NQR_line_MHz": 13.5}, "In2": {"Vzz_1e21_V_per_m2": -8.21, "asymmetry": 0.05, "Vzz_axis": "at 58° to its shortest bond (to Ag)", "isotope": "115In", "quadrupole_coupling_size_MHz": 153, "highest_NQR_line_MHz": 25.5}}}, "ground_state": {"method": "r²SCAN", "program": "dft", "energy_above_hull_meV_per_atom": 26, "magnetic_order": "none"}, "notes_on_the_results": {"notes": ["At In1, a coarser mesh of k-points changes the gradient by 7%.", "By Löwdin's projections, In1's p orbital along the axis of Vzz holds 0.84 electrons, and the two across it 0.75 each on average; In2's p orbital along the axis of Vzz holds 0.82 electrons, and the two across it 0.70 each on average. These counts move charge from anions to cations, so they compare only between sites with like neighbours, and to about 0.03 electron. In our tests an imbalance of under 0.2 electron followed the gradient poorly.", "At Ba, Ag1 and Ag2, a coarser mesh of k-points may change the gradient by up to a quarter, or by 0.04 × 10²¹ V/m² where it is small.", "Where the asymmetry is near 1, Vzz's sign and axis say little."]}, "run_times": {"this_property": ["r²SCAN single point with electric field gradients, 2 runs (14 atoms): 15 s (270 k-points) and 29 s (540 k-points) on 16 vCPUs (AMD EPYC).", "r²SCAN single point (14 atoms, 270 k-points): 21 s on 16 vCPUs (AMD EPYC).", "Together these used 17 vCPU-minutes."]}}